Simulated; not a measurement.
{"formula": "Ge3Ir2Se3", "space_group": "R-3", "property": "elastic stiffness", "method": {"name": "r²SCAN, from the stresses under strains of about 1% with the atoms relaxed, at 0 K", "program": "dft", "known_error": "In our tests of r²SCAN on semiconductors and insulators without moments, the bulk modulus was typically 6% from the measured one (167 crystals), and the shear modulus 4%, mostly too high (57)."}, "notes": ["The constants are the independent ones, in Voigt's notation, with x along a and y in the plane of a and b.", "The first three moduli are a polycrystal's, as Hill's means of Reuss's and Voigt's bounds, and they give the sound speeds and the Debye temperature. The hydrostatic bulk modulus is a single crystal's, in the limit of zero pressure. The minimum conductivity is Cahill's estimate of what vibrations alone would carry in the same solid fully disordered, at high temperature, and isn't the crystal's.", "An elastically stable crystal can still have unstable vibrations.", "The values leave out spin–orbit coupling."], "values": {"bulk_modulus_GPa": 120, "shear_modulus_GPa": 76.9, "young_modulus_GPa": 190, "poisson_ratio": 0.24, "elastically_stable": true, "elastic_constants_GPa": {"C11": 220, "C12": 66.8, "C13": 73.5, "C33": 216, "C44": 81.5, "C14": 8.1, "C15": 0.5}, "density_g_per_cm3": 8.73, "hydrostatic_bulk_modulus_GPa": 120, "bulk_modulus_bounds_GPa": [120, 120], "shear_modulus_bounds_GPa": [76.5, 77.3], "universal_anisotropy_index": 0.05, "bulk_over_shear_modulus": 1.56, "young_moduli_along_x_y_z_GPa": [185, 185, 179], "linear_compressibilities_along_x_y_z_per_TPa": [2.79, 2.79, 2.73], "longitudinal_sound_speed_km_per_s": 5.05, "transverse_sound_speed_km_per_s": 2.97, "mean_sound_speed_km_per_s": 3.29, "debye_temperature_K": 361, "minimum_lattice_thermal_conductivity_W_per_m_K": 0.83}, "measured": ["Measured on IrGe1.5Se1.5 (alloy, skutterudite-type): density 8.89 g/cm³ (298 K, X-ray diffraction)."], "structure": {"cell": {"a": 12.154, "c": 14.968}, "sites": [["Ge", "18f", 0.01, 0.1718, 0.3402], ["Ge", "18f", 0.0614, 0.6048, 0.6069], ["Ir", "6c", 0, 0, 0.2532], ["Ir", "18f", 0.001, 0.4974, 0.749], ["Se", "18f", 0.0241, 0.187, 0.8344], ["Se", "18f", 0.051, 0.5965, 0.0967]], "relaxed_in": "r²SCAN", "starting_structure": "a calculated one from the Materials Project"}, "ground_state": {"method": "r²SCAN", "program": "dft", "energy_above_hull_meV_per_atom": 0, "magnetic_order": "none"}, "notes_on_the_results": {"notes": ["The remaining notes are on the crystal's structure and ground state.", "At its size, the gap in r²SCAN is typically 20 to 40% too narrow, by our tests, and can be under half the real one."]}, "run_times": {"this_property": ["r²SCAN relaxation in a fixed cell for the elastic constants, 4 runs (32 atoms, 100 k-points): from 36 s (3 steps) to 7.9 min (5 steps) on 16 vCPUs, summing to 18 min.", "r²SCAN relaxation in a fixed cell for the elastic constants (32 atoms, 100 k-points, 5 steps): 8 s on one H100 GPU.", "Together these used 4.8 vCPU-hours and 8 s of an H100."]}}